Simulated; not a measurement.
{"material": "amorphous Zn₇₃Al₂₇ oxide", "family": "amorphous oxide semiconductors", "design": {"base": "Zn", "second": "Al", "second_percent": 27, "third": null, "third_percent": 0, "fourth": null, "fourth_percent": 0}, "nominal_atomic_percent": {"Al": 12.65, "O": 53.16, "Zn": 34.19}, "method": "One cell of this glass, which learned potentials quenched from the melt and DFT then relaxed. One cell's values scatter about the glass's. Springs kept the hot anions from pairing. So fast a quench leaves more disorder than a real glass has, and the composition may really crystallise or unmix. VASP then calculated the cells in r²SCAN+rVV10 at one k-point, without spin. A cell counts as relaxed if no force is over 0.15 eV/Å. A learned potential proposes how the ions follow a strain or a field, and directions in which it slides are pinned. That can leave one cell's modulus a fifth too high. The moduli are Voigt's averages, an upper bound. Neighbours are counted within 1.32 times the cation's usual distance to its three nearest anions, and their means are over the cations. The mean bond length averages each kind of bond's median. The formation energy is from the elements' crystals and molecules, whose runs had their own cutoff and k-meshes, with no correction. The electrons' responses are plain r²SCAN's. ε∞ is from our DFT code, by perturbation theory on a 3×3×3 mesh, with the cells as VASP had relaxed them. The ions' part of κ is VASP's, with Born charges from a finite field at one k-point. The spectrum is VASP's, of independent electrons on a 3×3×3 mesh, with the empty bands raised by HSE06's shift. Tauc's line is fitted where α is 30,000 to 200,000 per cm, and no gap is given where it ends well below the cells' lowest transitions. The index is at 633 nm, from our DFT code's ε∞, with that spectrum's dispersion.", "check_against_measurements": {"summary": "Against measurements on dense films and bulk glasses of oxides and oxynitrides, this method's mean error, and its root-mean-square error in a change, were: density 1% low and 5% (45 cases); Young's modulus 18% low and 21% (29 cases); index 1% high and 3% (34 cases); dielectric constant κ 3% low and 37% (76 cases); Tauc gap 13% low and 23% (31 cases, and 1 with no value). Over amorphous materials of all sorts, they were 1% high and 2% for 50 bond lengths, and 1% high and 13% for 53 coordination numbers. No formation energy or thermal conductivity was compared. Those cases had ε∞ from VASP's finite field at one k-point, so the index and κ with our DFT code's ε∞ haven't been compared with measurements.", "properties": {"density": {"bar": "met", "least_change_taken_as_resolved": "12%"}, "Young's modulus": {"bar": "missed, with an error in a change of 21% (23% among films), against a bar of 11% and 64% for predicting no change", "least_change_taken_as_resolved": "26%"}, "refractive index": {"bar": "missed, with an error in a change of 4.1% among films, against a bar of 3.5% and 19% for predicting no change", "least_change_taken_as_resolved": "7%"}, "dielectric constant κ": {"bar": "missed, with an error in a change of 37% (45% among films), against a bar of 15% and 90% for predicting no change", "least_change_taken_as_resolved": "57%"}, "mean bond length": {"bar": "missed, with an error in a change of 2.7% among films, against a bar of 2% and 22% for predicting no change", "least_change_taken_as_resolved": "4%"}, "mean coordination number": {"bar": "missed, with an error in a change of 13% (15% among films), against a bar of 10% and 69% for predicting no change", "least_change_taken_as_resolved": "17%"}}}, "atoms_in_the_cell": {"Al": 12, "O": 52, "Zn": 34}, "density_g_per_cm3": 4.712, "youngs_modulus_gpa": 97.491, "mean_coordination": 4.065, "mean_bond_length_angstrom": 1.924, "formation_energy_ev_per_atom": -2.054, "static_dielectric_constant": 10.963, "refractive_index": 1.907, "bulk_modulus_gpa": 94.236, "shear_modulus_gpa": 36.718, "electronic_dielectric_constant": 3.515, "hse06_gap_between_levels_at_gamma_ev": 3.361, "failures": [], "structure_from_the_learned_potential": {"cubic_cell_side_angstrom": 10.623, "positions_angstrom": {"Al": [[4.235, 10.248, 1.568], [7.39, 1.733, 7.271], [2.955, 7.396, 6.913], [8.373, 3.467, 2.425], [5.72, 6.712, 5.457], [0.66, 6.981, 3.497], [5.783, 2.361, 1.339], [4.42, 7.037, 0.744], [0.501, 5.777, 6.694], [4.552, 3.115, 8.298], [2.112, 1.635, 8.932], [9.52, 5.91, 9.383]], "O": [[5.145, 4.756, 8.542], [8.15, 10.325, 3.87], [9.532, 3.465, 3.751], [3.385, 10.455, 5.614], [5.111, 1.758, 4.496], [3.185, 2.949, 9.44], [6.921, 0.233, 6.392], [0.584, 1.702, 9.795], [2.909, 0.075, 9.186], [7.26, 3.352, 6.473], [1.195, 7.911, 10.18], [0.247, 4.101, 6.427], [0.471, 10.549, 4.521], [9.622, 9.723, 8.881], [10.594, 10.219, 1.394], [2.213, 5.832, 7.25], [3.265, 5.766, 0.174], [7.57, 5.058, 2.121], [5.55, 5.127, 4.759], [6.203, 3.21, 10.521], [3.962, 8.748, 0.688], [1.899, 8.297, 3.589], [3.868, 3.209, 6.683], [6.533, 6.737, 7.027], [8.123, 4.833, 9.167], [1.658, 8.615, 6.994], [7.541, 8.596, 1.626], [9.343, 9.032, 6.22], [0.491, 6.73, 5.224], [9.054, 7.2, 10.535], [9.996, 6.542, 7.808], [1.553, 3.031, 1.468], [3.752, 7.681, 8.465], [9.201, 2.993, 0.959], [9.204, 1.585, 6.69], [9.708, 7.776, 3.114], [5.552, 1.678, 8.024], [2.007, 2.789, 4.346], [4.988, 9.813, 3.121], [7.059, 2.267, 2.533], [6.778, 7.613, 4.431], [4.896, 6.714, 2.356], [6.636, 9.313, 8.955], [7.957, 1.43, 8.963], [5.333, 0.742, 0.73], [4.501, 3.366, 2.066], [0.343, 5.13, 9.956], [5.874, 6.896, 10.326], [1.612, 1.477, 7.237], [2.76, 0.497, 2.091], [0.939, 5.672, 2.412], [4.129, 7.536, 5.63]], "Zn": [[5.026, 0.676, 6.183], [5.399, 3.419, 5.461], [3.168, 3.811, 0.686], [3.532, 2.165, 3.335], [8.099, 2.991, 10.049], [0.607, 8.778, 5.352], [6.062, 8.211, 2.786], [6.122, 0.525, 9.546], [9.901, 1.002, 8.492], [1.302, 9.936, 2.819], [6.343, 5.068, 10.208], [5.708, 5.051, 2.856], [0.763, 3.795, 3.14], [0.192, 3.467, 0.102], [6.992, 4.958, 7.52], [5.658, 7.661, 8.435], [3.369, 5.623, 8.842], [9.312, 3.28, 5.655], [8.46, 8.309, 4.671], [7.382, 8.281, 10.397], [1.792, 1.084, 5.255], [9.287, 0.313, 5.279], [2.755, 8.879, 9.778], [8.982, 9.709, 2.296], [10.54, 8.371, 7.924], [3.672, 8.934, 4.329], [1.309, 6.273, 0.588], [6.536, 0.694, 3.745], [8.502, 6.739, 1.896], [10.261, 8.926, 10.562], [7.945, 9.541, 7.525], [2.601, 10.284, 7.345], [2.045, 3.451, 6.287], [1.098, 1.184, 1.053]]}}, "structure_relaxed_by_dft": {"cubic_cell_side_angstrom": 10.599, "positions_angstrom": {"Al": [[4.22, 10.227, 1.567], [7.376, 1.721, 7.256], [2.941, 7.372, 6.892], [8.352, 3.456, 2.423], [5.721, 6.702, 5.443], [0.666, 6.95, 3.484], [5.77, 2.356, 1.337], [4.404, 7.021, 0.75], [0.483, 5.757, 6.681], [4.556, 3.114, 8.292], [2.108, 1.644, 8.912], [9.497, 5.891, 9.353]], "O": [[5.144, 4.755, 8.524], [8.135, 10.305, 3.869], [9.5, 3.458, 3.753], [3.373, 10.422, 5.606], [5.086, 1.754, 4.489], [3.177, 2.96, 9.419], [6.902, 0.228, 6.369], [0.582, 1.713, 9.771], [2.924, 0.094, 9.181], [7.248, 3.34, 6.463], [1.18, 7.901, 10.15], [0.229, 4.078, 6.438], [0.48, 10.535, 4.488], [9.587, 9.697, 8.857], [10.571, 10.201, 1.38], [2.197, 5.808, 7.23], [3.256, 5.754, 0.178], [7.553, 5.043, 2.092], [5.561, 5.117, 4.747], [6.183, 3.197, 10.49], [3.939, 8.727, 0.699], [1.907, 8.261, 3.574], [3.857, 3.209, 6.682], [6.545, 6.743, 7.007], [8.105, 4.811, 9.154], [1.649, 8.59, 6.971], [7.538, 8.595, 1.608], [9.342, 9.014, 6.2], [0.497, 6.697, 5.207], [9.027, 7.169, 10.506], [9.947, 6.526, 7.777], [1.552, 3.018, 1.471], [3.724, 7.665, 8.446], [9.191, 2.965, 0.968], [9.183, 1.575, 6.684], [9.699, 7.753, 3.098], [5.541, 1.673, 8.0], [2.01, 2.794, 4.348], [4.978, 9.798, 3.116], [7.04, 2.262, 2.534], [6.772, 7.603, 4.414], [4.874, 6.702, 2.366], [6.605, 9.288, 8.924], [7.936, 1.41, 8.947], [5.321, 0.739, 0.735], [4.495, 3.366, 2.063], [0.359, 5.121, 9.902], [5.854, 6.883, 10.315], [1.6, 1.459, 7.226], [2.751, 0.5, 2.087], [0.94, 5.644, 2.395], [4.129, 7.508, 5.623]], "Zn": [[5.005, 0.677, 6.176], [5.379, 3.412, 5.449], [3.155, 3.811, 0.691], [3.516, 2.154, 3.32], [8.088, 2.97, 10.026], [0.622, 8.766, 5.316], [6.059, 8.202, 2.766], [6.1, 0.516, 9.524], [9.891, 0.999, 8.469], [1.307, 9.893, 2.794], [6.344, 5.062, 10.21], [5.682, 5.026, 2.838], [0.757, 3.772, 3.144], [0.195, 3.476, 0.107], [6.976, 4.955, 7.502], [5.627, 7.645, 8.408], [3.352, 5.594, 8.824], [9.26, 3.285, 5.656], [8.458, 8.288, 4.66], [7.359, 8.264, 10.359], [1.791, 1.089, 5.254], [9.285, 0.323, 5.263], [2.738, 8.874, 9.762], [8.969, 9.71, 2.299], [10.508, 8.352, 7.892], [3.674, 8.907, 4.317], [1.3, 6.269, 0.581], [6.516, 0.683, 3.746], [8.483, 6.727, 1.88], [10.216, 8.906, 10.541], [7.926, 9.521, 7.5], [2.609, 10.246, 7.344], [2.042, 3.467, 6.281], [1.081, 1.184, 1.049]]}}, "run_times": ["melt and quench on the learned potential PET-MAD-S 1.6, 2 runs (96 atoms): 3,038 to 3,319 s each on 16 vCPUs (AMD EPYC).", "r²SCAN response to a field in our DFT code, 4 runs (96 to 105 atoms): 25 to 26 s each on one H100."]}